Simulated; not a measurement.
{"formula": "Y2RuZn", "space_group": "Fm-3m", "property": "relaxed structure and formation energy", "method": {"name": "r²SCAN", "program": "dft", "known_error": "On alloys and other crystals with few anions or none in our tests, it missed measured formation enthalpies by 0.05 eV per atom and volumes by 1.5% on average. Its competing phases and elements may have used any of our builds. Put on one zero, their energies agreed within 0.13 meV per atom in nine of ten, but about one magnetic run in fifty ended in another state."}, "notes": ["A learned potential took the relaxation's first steps, and DFT finished it. No distortion of lower symmetry was looked for, except any that an order of spins or orbitals brings, so the crystal may be unstable against one.", "The hull is built from a list of measured and predicted phases of these elements, in the same method. Most of those were relaxed by a learned potential and then loosely by DFT, which in a few left the potential's cell as it was.", "In our tests the cohesive energies of 22 transition metals missed by 0.4 eV per atom on average, and a compound carries its elements' errors in proportion.", "The states at the Fermi level are averaged over about 0.1 eV.", "The formation energy is relative to hcp Y (ferromagnetic in r²SCAN, unlike the real metal; the moments lower that metal by about 40 meV per Y atom), hcp Ru and hcp Zn.", "The relaxed crystal is itself among the listed phases, one from the Materials Project."], "caution": "Some of these results are doubtful; see the notes after them.", "structure": {"cell": {"a": 6.934}, "sites": [["Y", "8c", 0.25, 0.25, 0.25], ["Ru", "4a", 0, 0, 0], ["Zn", "4b", 0.5, 0.5, 0.5]], "relaxed_in": "r²SCAN", "before_relaxation": {"source": "a calculated one from the Open Quantum Materials Database", "space_group": "Fm-3m", "cell": {"a": 6.96}, "sites": [["Y", "8c", 0.25, 0.25, 0.25], ["Ru", "4a", 0, 0, 0], ["Zn", "4b", 0.5, 0.5, 0.5]]}}, "values": {"formation_energy_eV_per_atom": -0.367, "energy_above_hull_meV_per_atom": 29, "cohesive_energy_eV_per_atom": 4.37, "band_gap_eV": 0.0, "states_at_fermi_level_per_eV_per_atom": 0.6, "unenhanced_sommerfeld_coefficient_mJ_per_K2_per_mol_of_atoms": 1.41, "density_g_per_cm3": 6.86, "volume_Å3_per_atom": 20.83, "magnetic_order": "none", "dimensions_of_bonding": 3, "is_polar": false, "nearest_neighbours_Å": {"Y–Ru": 3.0, "Y–Zn": 3.0}, "neighbours": {"Y": "4 Ru at 3.00 Å, 4 Zn at 3.00 Å and 6 Y at 3.47 Å", "Ru": "8 Y at 3.00 Å and 6 Zn at 3.47 Å", "Zn": "8 Y at 3.00 Å and 6 Ru at 3.47 Å"}, "lowest_mixture_of_other_formulas": [{"formula": "Y3RuZn2", "space_group": "Cmmm", "share_of_atoms": 0.5, "formation_energy_eV_per_atom": -0.401, "structure_is_by_analogy": true}, {"formula": "Y3Ru2Zn", "space_group": "P4/mmm", "share_of_atoms": 0.5, "formation_energy_eV_per_atom": -0.371, "structure_is_from": "OQMD"}], "energy_above_that_mixture_meV_per_atom": 19}, "notes_on_the_results": {"notes": ["The crystal lies 29 meV per atom above another structure of this formula, one from OQMD in space group P4/mmm. That structure has a formation energy of −0.396 eV per atom and 21.2 Å³ per atom, and is listed with 4 atoms in its primitive cell. On its own mesh of k-points, that structure's gap is zero in r²SCAN.", "No lower state came from starting with parallel or opposed spins."]}, "run_times": {"relaxation_and_ground_state": ["r²SCAN single point, 9 runs: from 5 s (4 atoms, 7×7×7 k-mesh, spin-polarised, light settings) to 17 s (8 atoms, 256 k-points, spin-polarised, light settings) on 4 vCPUs, summing to 80 s.", "r²SCAN relaxation, 2 runs (4 atoms): 6 s (432 k-points, 2 steps) and 19 s (14×14×14 k-mesh, 4 steps) on 4 vCPUs (Intel Xeon).", "r²SCAN single point with band energies (4 atoms, 8×8×8 k-mesh, bands at 108 k-points): 5 s on 4 vCPUs (AMD EPYC).", "Together these used 7.3 vCPU-minutes."]}}